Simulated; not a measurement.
{"formula": "ZnS", "space_group": "P3m1", "property": "Raman spectrum", "method": {"name": "harmonic modes at Γ, from force constants, Born charges and Raman tensors by perturbation theory in r²SCAN, with Placzek's formula for a powder's areas at 532 nm and 300 K, off resonance", "program": "The DFT code, with our own scripts for the modes, their symmetries and their areas", "known_error": "In our tests on 40 insulators, half of 110 measured Raman lines were met within 1.4%, and nine in ten within 7%; the line of largest area was the one that is measured strongest in 8 of 10 crystals (whose spectra we took from memory), and no efficiency was set against a measured one."}, "notes": ["Strongest means of largest area. Widths aren't calculated, and a narrow line may stand taller.", "Only a few kinds of bond are examined in naming a mode's motion, so it may also stretch others.", "Polar modes are given at their transverse frequencies, with only the Raman area that is scattered within about 15 cm⁻¹ of those. Their longitudinal and oblique waves scatter at other frequencies, and are left out of the lines, the total and the shares.", "The remaining notes are on the crystal's structure and ground state.", "The gap in r²SCAN is typically 20 to 30% too narrow, by our tests."], "caution": "Some of these results are doubtful; see the notes after them.", "structure": {"cell": {"a": 3.81, "c": 24.91}, "sites": [["Zn", "1a", 0, 0, 0], ["Zn", "1a", 0, 0, 0.2504], ["Zn", "1a", 0, 0, 0.6253], ["Zn", "1b", "1/3", "2/3", 0.1251], ["Zn", "1b", "1/3", "2/3", 0.3755], ["Zn", "1b", "1/3", "2/3", 0.7502], ["Zn", "1c", "2/3", "1/3", 0.5004], ["Zn", "1c", "2/3", "1/3", 0.8751], ["S", "1a", 0, 0, 0.0937], ["S", "1a", 0, 0, 0.3442], ["S", "1a", 0, 0, 0.719], ["S", "1b", "1/3", "2/3", 0.2189], ["S", "1b", "1/3", "2/3", 0.4691], ["S", "1b", "1/3", "2/3", 0.8439], ["S", "1c", "2/3", "1/3", 0.594], ["S", "1c", "2/3", "1/3", 0.9688]], "relaxed_in": "r²SCAN", "starting_structure": "a calculated one from the Materials Project"}, "values": {"lines_allowed_by_symmetry": 30, "strongest_line_cm-1": 274, "strongest_line_percent_of_area": 43, "strongest_line_efficiency_1e-9_per_cm_per_sr": 15, "total_efficiency_1e-9_per_cm_per_sr": 35, "lines": [{"frequency_cm-1": 34, "symmetry": "E", "area_percent_of_strongest": null, "kinetic_energy_and_motion": "Zn 69%, S 31%"}, {"frequency_cm-1": 34, "symmetry": "E", "area_percent_of_strongest": null, "kinetic_energy_and_motion": "Zn 69%, S 31%"}, {"frequency_cm-1": 58, "symmetry": "E", "area_percent_of_strongest": 4, "kinetic_energy_and_motion": "Zn 72%, S 28%"}, {"frequency_cm-1": 58, "symmetry": "E", "area_percent_of_strongest": 1, "kinetic_energy_and_motion": "Zn 72%, S 28%"}, {"frequency_cm-1": 69, "symmetry": "E", "area_percent_of_strongest": 2, "kinetic_energy_and_motion": "Zn 75%, S 25%"}, {"frequency_cm-1": 69, "symmetry": "E", "area_percent_of_strongest": 3, "kinetic_energy_and_motion": "Zn 75%, S 25%"}, {"frequency_cm-1": 72, "symmetry": "E", "area_percent_of_strongest": 2, "kinetic_energy_and_motion": "Zn 76%, S 24%"}, {"frequency_cm-1": 77, "symmetry": "A1", "area_percent_of_strongest": "<1", "kinetic_energy_and_motion": "Zn 70%, S 30%"}, {"frequency_cm-1": 78, "symmetry": "A1", "area_percent_of_strongest": 2, "kinetic_energy_and_motion": "Zn 70%, S 30%"}, {"frequency_cm-1": 142, "symmetry": "A1", "area_percent_of_strongest": "<1", "kinetic_energy_and_motion": "Zn 79%, S 21%"}, {"frequency_cm-1": 142, "symmetry": "A1", "area_percent_of_strongest": 1, "kinetic_energy_and_motion": "Zn 79%, S 21%"}, {"frequency_cm-1": 183, "symmetry": "A1", "area_percent_of_strongest": "<1", "kinetic_energy_and_motion": "Zn 91%"}, {"frequency_cm-1": 183, "symmetry": "A1", "area_percent_of_strongest": "<1", "kinetic_energy_and_motion": "Zn 91%"}, {"frequency_cm-1": 196, "symmetry": "A1", "area_percent_of_strongest": "<1", "kinetic_energy_and_motion": "Zn 97%"}, {"frequency_cm-1": 273, "symmetry": "A1", "area_percent_of_strongest": 58, "kinetic_energy_and_motion": "S 67%, Zn 33%; stretches Zn–S"}, {"frequency_cm-1": 274, "symmetry": "E", "area_percent_of_strongest": 100, "kinetic_energy_and_motion": "S 67%, Zn 33%; stretches Zn–S"}, {"frequency_cm-1": 275, "symmetry": "E", "area_percent_of_strongest": 4, "kinetic_energy_and_motion": "S 69%, Zn 31%; stretches Zn–S"}, {"frequency_cm-1": 276, "symmetry": "E", "area_percent_of_strongest": 21, "kinetic_energy_and_motion": "S 69%, Zn 31%; stretches Zn–S"}, {"frequency_cm-1": 279, "symmetry": "E", "area_percent_of_strongest": 21, "kinetic_energy_and_motion": "S 73%, Zn 27%; stretches Zn–S"}, {"frequency_cm-1": 280, "symmetry": "E", "area_percent_of_strongest": "<1", "kinetic_energy_and_motion": "S 72%, Zn 28%; stretches Zn–S"}, {"frequency_cm-1": 284, "symmetry": "E", "area_percent_of_strongest": 3, "kinetic_energy_and_motion": "S 74%, Zn 26%; stretches Zn–S"}, {"frequency_cm-1": 286, "symmetry": "E", "area_percent_of_strongest": "<1", "kinetic_energy_and_motion": "S 75%, Zn 25%; stretches Zn–S"}, {"frequency_cm-1": 288, "symmetry": "E", "area_percent_of_strongest": "<1", "kinetic_energy_and_motion": "S 75%, Zn 25%; stretches Zn–S"}, {"frequency_cm-1": 338, "symmetry": "A1", "area_percent_of_strongest": "<1", "kinetic_energy_and_motion": "S 95%; stretches Zn–S"}, {"frequency_cm-1": 338, "symmetry": "A1", "area_percent_of_strongest": "<1", "kinetic_energy_and_motion": "S 91%; stretches Zn–S"}, {"frequency_cm-1": 339, "symmetry": "A1", "area_percent_of_strongest": "<1", "kinetic_energy_and_motion": "S 90%; stretches Zn–S"}, {"frequency_cm-1": 340, "symmetry": "A1", "area_percent_of_strongest": "<1", "kinetic_energy_and_motion": "S 79%, Zn 21%; stretches Zn–S"}, {"frequency_cm-1": 340, "symmetry": "A1", "area_percent_of_strongest": 2, "kinetic_energy_and_motion": "S 82%, Zn 18%; stretches Zn–S"}, {"frequency_cm-1": 342, "symmetry": "A1", "area_percent_of_strongest": 2, "kinetic_energy_and_motion": "S 70%, Zn 30%; stretches Zn–S"}, {"frequency_cm-1": 342, "symmetry": "A1", "area_percent_of_strongest": 3, "kinetic_energy_and_motion": "S 71%, Zn 29%; stretches Zn–S"}], "optical_modes_by_where_symmetry_allows_them": {"Raman and infrared": "15A1 + 15E"}, "mean_electronic_permittivity": 5.42}, "measured": ["Measured on ZnS (phase not stated): electronic permittivity 5.2 (optical dielectric constant).", "Measured on ZnS (phase not stated): electronic permittivity 5.13.", "Measured on ZnS (phase not stated): electronic permittivity 5.17."], "ground_state": {"method": "r²SCAN", "program": "dft", "energy_above_hull_meV_per_atom": 0, "magnetic_order": "none"}, "notes_on_the_results": {"notes": ["Its lines under 50 cm⁻¹ aren't counted among the strongest, in the shares or in the efficiencies. They lie close to the laser's own line, and their areas go nearly as the inverse square of an unsure frequency. As calculated, and in percent of the strongest line above 50 cm⁻¹, those areas are 5 at 34 and under 1 at 34 cm⁻¹.", "A spectrum might not resolve the strongest and the lines at 272.7 and 275.0 cm⁻¹. As one line, they would have an efficiency of 24.8 × 10⁻⁹ per cm and steradian, but only vibrations that symmetry makes equal count as one line here.", "For the three strongest lines above 50 cm⁻¹, the sites with at least 15% of the kinetic energy are: none in the E line at 274 cm⁻¹; none in the A1 line at 273 cm⁻¹; S4 (28%) in the E line at 279 cm⁻¹. An element's sites are numbered in the structure's order.", "With a least direct gap of only 2.72 eV in r²SCAN, the Raman strengths are rough, and in our test a gap of 1.2 eV gave ZnO the wrong strongest line. They grow fast as a gap narrows, so any error in the gap shows in them, and a laser of 2.33 eV that is near the real gap, or above it, gives other strengths, by resonance.", "A separate calculation of its harmonic spectrum, by frozen waves, found no imaginary mode at its own wavevectors."]}, "run_times": {"this_property": ["r²SCAN DFPT Γ-point phonons, permittivity and Born charges with their ground state (16 atoms, 98 k-points, further k-points of its own for the field's response): 89 s on 16 vCPUs (AMD EPYC).", "r²SCAN DFPT Raman tensors and χ⁽²⁾ with their ground state (16 atoms, 36 k-points, 162-point k-mesh for the density and further k-points of its own for the field's response): 3.6 min on 16 vCPUs (AMD EPYC).", "Together these used 82 vCPU-minutes."]}}